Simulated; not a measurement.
{"formula": "NaSb", "space_group": "P2_1/c", "property": "relaxed structure and ground state", "method": {"name": "LAK", "program": "VASP 6.6.1", "in_general": "The crystal is relaxed with density functional theory in VASP, a plane-wave PAW code, using LAK, a meta-GGA functional, with spin. DFT starts from a learned potential's guess (PET-MAD or PET-OMat) where that lies near the starting structure, and from the starting structure too where the guess goes far. A few collinear magnetic orders are tried wherever a moment survives, and the relaxation keeps the starting symmetry unless such an order lowers it. All this is at 0 K, for perfectly ordered crystals, without zero-point energy, spin–orbit coupling, a Hubbard U or long-range dispersion forces. VASP gives the energies, forces and stresses, and our own optimiser moves the atoms and the cell, with the stress corrected for the finite cutoff."}, "values": {"volume_Å3_per_atom": 30.86, "density_g_per_cm3": 3.89, "formation_energy_eV_per_atom": -0.396, "band_gap_eV": 0.73, "least_direct_gap_eV": 0.88, "magnetic_order": "none"}, "structure": {"cell": {"a": 6.898, "b": 6.353, "c": 12.704, "beta": 117.51}, "sites": [["Na", "4e", 0.2295, 0.1002, 0.327], ["Na", "4e", 0.2323, 0.6634, 0.5413], ["Sb", "4e", 0.2932, 0.1624, 0.6047], ["Sb", "4e", 0.3056, 0.5953, 0.2962]], "relaxed_in": "LAK", "starting_structure": "a measured one from the Crystallography Open Database", "before_relaxation": {"space_group": "P2_1/c", "cell": {"a": 6.8, "b": 6.34, "c": 12.48, "beta": 117.6}, "sites": [["Na", "4e", 0.2108, 0.1108, 0.3251], ["Na", "4e", 0.2179, 0.6725, 0.5409], ["Sb", "4e", 0.2932, 0.1599, 0.6051], ["Sb", "4e", 0.3076, 0.6006, 0.2954]]}}, "measured": ["Measured at an unlisted temperature: a = 6.800 Å, b = 6.340 Å, c = 12.480 Å and β = 117.60° (Wyckoff, Crystal Structures, volume 1, 1963; COD 9008950). The relaxed volume is 3.6% larger. In the measured cell, the relaxed fractional coordinates put every atom within 0.14 Å of its measured place."], "notes_on_the_results": {"notes": ["Relaxed NaSb: space group P2_1/c, 16 atoms in the primitive cell, 30.86 Å³ per atom, 3.89 g/cm³", "Neighbours: Na1 has 6 Sb at 3.24 to 3.43 Å and 3 Na (1 at 3.62, 1 at 3.88 and 1 at 4.00 Å). Na2 has 6 Sb at 3.25 to 3.41 Å and 4 Na at 3.55 to 4.00 Å. Sb1 has 2 Sb at 2.90 Å (106° apart) and 6 Na at 3.25 to 3.43 Å. Sb2 has 2 Sb at 2.90 Å (108° apart) and 6 Na at 3.24 to 3.41 Å.", "DFT ends in this structure both from the starting structure and from a learned potential's guess.", "Formation energy: −0.396 eV per atom, from bcc Na (space group Im-3m) and rhombohedral Sb (space group R-3m).", "Magnetism: no moments survive from a start with parallel spins.", "Band gap (LAK): 0.73 eV, indirect, from a point near k = (0.44, 0.39, 0.03) to a point near k = (0.28, 0, −0.06). The least direct gap is 0.88 eV, at a point near k = (0.25, 0, 0.04). Here k is in the reciprocal axes of the conventional cell."]}, "run_times": {"this_calculation": ["VASP, LAK single point, 2 runs (16 atoms, 12 k-points, spin-polarised, light settings): 12 to 14 min each on 4 vCPUs (Intel Xeon).", "VASP, LAK single point (16 atoms, 48 k-points): 8.2 min on 16 vCPUs (AMD EPYC).", "The learned potential PET-OMat, finite-difference Hessian to precondition DFT's relaxation, 3 runs (16 atoms): 13 to 14 s each on 4 vCPUs (AMD EPYC), summing to 40 s.", "VASP, LAK relaxation, 3 runs (16 atoms): from 11 min (12 k-points, 6 steps) to 19 min (8 k-points, 8 steps) on 16 vCPUs (AMD EPYC), summing to 44 min.", "VASP, LAK single point with band energies (16 atoms, 48 k-points, bands at 230 k-points): 37 min on 16 vCPUs (Intel Xeon).", "Together these used 26 vCPU-hours."]}}